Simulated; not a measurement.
{"formula": "BaTe3O7", "space_group": "P2_1/c", "property": "relaxed structure and formation energy", "method": {"name": "r²SCAN", "program": "our DFT code", "known_error": "On oxides and halides in our tests, it missed measured formation enthalpies by 0.07 eV per atom and volumes by 1% on average. Its competing phases and elements may have used one too. Put on one zero, their energies agreed within 0.13 meV per atom in nine of ten, but about one magnetic run in fifty ended in another state."}, "notes": ["A learned potential took the relaxation's first steps, and DFT finished it. No distortion of lower symmetry was looked for, except any that an order of spins or orbitals brings, so the crystal may be unstable against one.", "The values with spin–orbit coupling rest on a further run, with no atom moved. All the others leave it out. In our tests on six compounds, our DFT code and VASP differed by 0.01 eV per atom on average in the coupling's effect on the formation energy.", "The hull is built from a list of measured and predicted phases of these elements, in the same method. Most of those were relaxed by a learned potential and then loosely by DFT, which in a few left the potential's cell as it was.", "A label such as Te1 counts that element's sites, in the structure's order.", "The formation energy is relative to bcc Ba, trigonal Te and O₂ molecules.", "Our list of phases has no other structure of this formula, so none was compared.", "The gap in r²SCAN is typically 20 to 30% too narrow, by our tests."], "values": {"formation_energy_eV_per_atom": -1.562, "energy_above_hull_meV_per_atom": 0, "cohesive_energy_eV_per_atom": 4.17, "band_gap_eV": 3.65, "gap_is_direct": false, "least_direct_gap_eV": 3.68, "density_g_per_cm3": 5.73, "volume_Å3_per_atom": 16.65, "magnetic_order": "none", "formation_energy_with_spin_orbit_eV_per_atom": -1.547, "band_gap_with_spin_orbit_eV": 3.63, "least_direct_gap_with_spin_orbit_eV": 3.66, "dimensions_of_bonding": 3, "is_polar": false, "nearest_neighbours_Å": {"Te–O": 1.84, "Ba–O": 2.78}, "neighbours": {"Ba": "11 O at 2.78 to 3.28 Å [1 more O at 3.52 Å]", "Te1, Te2 and Te3": "4 O at 1.84 to 2.22 Å", "O1": "1 Te at 1.84 Å and 3 Ba (1 at 2.80, 1 at 2.87 and 1 at 3.28 Å)", "O2": "2 Te at 1.90 and 2.17 Å (115° apart) and 2 Ba at 2.78 and 3.15 Å", "O3": "2 Te at 1.93 and 2.12 Å (111° apart) and 2 Ba at 2.98 and 3.02 Å", "O4": "1 Te at 1.85 Å and 2 Ba at 2.98 and 3.08 Å", "O5": "2 Te at 1.98 and 2.07 Å (120° apart) and 1 Ba at 3.15 Å", "O6": "2 Te at 1.91 and 2.22 Å (103° apart) and 1 Ba at 3.02 Å", "O7": "2 Te at 1.92 and 2.13 Å (128° apart)"}, "lowest_mixture_of_other_formulas": [{"formula": "BaTe4O9", "space_group": "C2/c", "share_of_atoms": 0.795, "formation_energy_eV_per_atom": -1.455, "structure_is_from": "the Materials Project"}, {"formula": "Ba3Te4O11", "space_group": "P-1", "share_of_atoms": 0.204, "formation_energy_eV_per_atom": -1.95, "structure_is_from": "the Materials Project"}], "energy_above_that_mixture_meV_per_atom": -6}, "measured": ["Measured at an unlisted temperature: a = 10.276 Å, b = 5.251 Å, c = 15.676 Å and β = 121.37° (Johnston and Harrison, Journal of the American Chemical Society, 2002; COD 4114760). The relaxed volume is 1.4% larger. In the measured cell, the relaxed fractional coordinates put every atom within 0.05 Å of its measured place.", "Measured: volume 16.41 Å³/atom (293 K, diffraction)."], "structure": {"cell": {"a": 10.303, "b": 5.29, "c": 15.704, "beta": 121.15}, "sites": [["Ba", "4e", 0.0803, 0.2404, 0.3949], ["Te", "4e", 0.2356, 0.2281, 0.2079], ["Te", "4e", 0.3129, 0.7399, 0.1066], ["Te", "4e", 0.4235, 0.6952, 0.9074], ["O", "4e", 0.063, 0.2145, 0.7118], ["O", "4e", 0.1585, 0.5236, 0.0961], ["O", "4e", 0.1585, 0.0285, 0.0886], ["O", "4e", 0.2441, 0.7293, 0.4725], ["O", "4e", 0.2569, 0.6279, 0.7692], ["O", "4e", 0.3959, 0.1456, 0.4343], ["O", "4e", 0.4198, 0.1156, 0.6202]], "relaxed_in": "r²SCAN", "before_relaxation": {"source": "a measured one from the Crystallography Open Database", "space_group": "P2_1/c", "cell": {"a": 10.276, "b": 5.251, "c": 15.676, "beta": 121.37}, "sites": [["Ba", "4e", 0.0818, 0.2415, 0.396], ["Te", "4e", 0.2361, 0.2272, 0.2083], ["Te", "4e", 0.3126, 0.7395, 0.1067], ["Te", "4e", 0.424, 0.6979, 0.9071], ["O", "4e", 0.063, 0.2185, 0.712], ["O", "4e", 0.158, 0.5223, 0.0956], ["O", "4e", 0.1589, 0.0282, 0.0889], ["O", "4e", 0.2448, 0.727, 0.4727], ["O", "4e", 0.2589, 0.6336, 0.7684], ["O", "4e", 0.3954, 0.1445, 0.4323], ["O", "4e", 0.4184, 0.1225, 0.6197]]}}, "notes_on_the_results": {"notes": ["Through its 11 O, Ba shares a face with 1 Te, edges with 6 Ba and 5 Te, and corners with 4 Te. Through its 4 O, Te1 shares a face with 1 Ba, edges with 2 Ba, and corners with 1 Ba and 3 Te (Te–O–Te 111 to 120°). Through its 4 O, Te2 shares edges with 3 Ba, and corners with 3 Te (Te–O–Te 111 to 128°). Through its 4 O, Te3 shares an edge with 1 Te, and corners with 3 Ba and 2 Te (Te–O–Te 120 to 128°).", "The relaxed crystal is itself among the listed phases, one from the Materials Project, and the Materials Project or the COD lists a sample in its space group.", "No moments survive from a start with parallel spins.", "The band gap is indirect, from the zone-boundary point k = (0.5, 0, 0) to a point near k = (0, 0.39, 0). The least direct gap lies at a point near k = (0.08, 0.36, −0.08). Here k is in the reciprocal axes of the conventional cell."]}, "run_times": {"relaxation_and_ground_state": ["The learned potential PET-MAD, first guess at the structure, which DFT may not use (44 atoms): 22 s on 4 vCPUs (AMD EPYC).", "Our DFT code, r²SCAN single point, 2 runs (44 atoms): 22 s (12 k-points) and 46 s (16 k-points, spin-polarised) on 4 vCPUs (Intel Xeon).", "Our DFT code, r²SCAN single point (44 atoms, 60 k-points): 15 s on 16 vCPUs (AMD EPYC).", "Our DFT code, r²SCAN relaxation (44 atoms, 16 k-points, 12 steps): 5 s on one H100 GPU.", "Our DFT code, r²SCAN single point with band energies, 2 runs (44 atoms, 16 k-points): 51 s (bands at 45 k-points) and 68 s (bands at 15 k-points) on 4 vCPUs.", "Our DFT code, r²SCAN single point with band energies (44 atoms, 16 k-points, bands at 40 k-points): 20 s on 16 vCPUs (AMD EPYC).", "Our DFT code, r²SCAN+SOC single point with band energies (44 atoms, 12 k-points, bands at 15 k-points): 4 s on one H100 GPU.", "Together these used 23 vCPU-minutes and 9 s of an H100."]}}